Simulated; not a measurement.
{"formula": "AgZnAl4", "space_group": "C2/m", "property": "orbital make-up of the electronic states", "method": {"name": "r²SCAN, with Löwdin's projections of the states", "program": "our DFT code", "known_error": "In our tests on 61 crystals, our DFT code and VASP agreed within 0.05 eV on a centre and 1 point on a share nine times in ten, but another choice of orbitals often changes a share by 10 to 60% of itself, and typically moves a centre by 0.1 eV, or by 0.3 for an early metal's d and 0.7 for a metal's p."}, "notes": ["Our DFT code projects the states on free atoms' orbitals, made orthogonal by Löwdin's method, and our own script averages over energy, so counts and shares are approximate.", "A shell's centre is the mean energy of the middle 80% of its filled states, over all its element's atoms, and its marks are the means around their 10% and 90% points. Its count includes its share of the bonds, so a formally empty shell has one too.", "In our tests against measurement (in arXiv:1505.05245 and arXiv:2007.11150), r²SCAN put the d states of Zn and Cd 1.6 to 3.2 eV too high.", "Energies are from the Fermi level, and states are counted down to −12 eV, or −17 for Zn 3d and Al 3p. A shell may have gaps between its marks, so its centre is a mean and needn't be a level. Weight in a distant band can pull a mark far out, and the centre too.", "Densities of states are of both spins, and are converged to about 5%, except beside narrow peaks and in dips. Those at the Fermi level are averaged over about 0.1 eV, so beside a steep edge they take in its tail."], "caution": "Some of these results are doubtful; see the notes after them.", "values": {"filled_shells": {"Ag 4d": {"electrons_per_atom": 9.8, "centre_eV": -5.93, "lower_mark_eV": -7.1, "upper_mark_eV": -4.6}, "Zn 3d": {"electrons_per_atom": 10.0, "centre_eV": -8.03, "lower_mark_eV": -8.3, "upper_mark_eV": -7.4}, "Al 3p": {"electrons_per_atom": 2.3, "centre_eV": -4.47, "lower_mark_eV": -8.9, "upper_mark_eV": -0.9}}, "states_at_the_fermi_level_per_eV_per_atom": 0.33, "mean_states_per_eV_per_atom_in_ranges_from_the_fermi_level": {"−1.5 to 0 eV": 0.31, "−0.3 to 0 eV": 0.32, "0 to 0.3 eV": 0.33, "0 to 1.5 eV": 0.34}, "shares_at_the_fermi_level_percent": {"Al 3p": 55, "Ag 4d": 3, "Zn 3d": 1, "the rest": 41}, "states_at_the_fermi_level_per_eV_per_atom_of_its_element": {"Ag 4d": 0.064, "Zn 3d": 0.012, "Al 3p": 0.27}}, "structure": {"cell": {"a": 14.451, "b": 2.862, "c": 4.898, "beta": 109.44}, "sites": [["Ag", "2a", 0, 0, 0], ["Zn", "2d", 0, 0.5, 0.5], ["Al", "4i", 0.1664, 0, 0.8331], ["Al", "4i", 0.3345, 0, 0.6628]], "relaxed_in": "r²SCAN", "starting_structure": "a calculated one from the Alexandria database"}, "ground_state": {"method": "r²SCAN", "program": "our DFT code", "energy_above_hull_meV_per_atom": 26, "magnetic_order": "none"}, "notes_on_the_results": {"notes": ["Within 1.5 eV of the Fermi level the density of states, per eV and atom and averaged over about 0.1 eV, is highest (0.39) at the upper end of that range. Within 1.5 eV of the Fermi level it is lowest (0.25) at −0.45 eV.", "The rest of the states lies in shells that aren't named, such as most elements' outer s, or in no orbital, as between the atoms. At the Fermi level it is so large that the named shells are a poor description. Most metals' empty p shells aren't projected on, so their neighbours' counts and shares take in part of that weight."]}, "run_times": {"this_property": ["Our DFT code, r²SCAN single point with density of states (6 atoms, 1,352 k-points, 7,406-point k-mesh for the density of states): 30 s on 16 vCPUs (AMD EPYC)."]}}